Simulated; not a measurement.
{"formula": "LiIn2CrBr6", "space_group": "P2_1/c", "property": "magnetic ground state among collinear orders", "method": {"name": "r²SCAN+U+rVV10 (U = 1 eV on Cr)", "program": "dft", "known_error": "On oxides and halides with a U in our tests, it told rightly whether a magnet has a net moment or is an antiferromagnet in 158 of 184, missed measured ordered moments by 0.3 μB on average, and gave an order to 10 of 11 that really have none. Its competing phases and elements may have used any of our builds. Put on one zero, their energies agreed within 0.13 meV per atom in nine of ten, but about one magnetic run in fifty ended in another state."}, "notes": ["The moments are spins alone, and a site's is that within a sphere whose radius is about 0.4 of its atom's shortest bond.", "In our tests on five chlorides and bromides, the gap in r²SCAN with a U was up to 1.5 eV too narrow."], "caution": "Some of these results are doubtful; see the notes after them.", "structure": {"cell": {"a": 7.159, "b": 7.251, "c": 12.624, "beta": 123.97}, "sites": [["Li", "2a", 0, 0, 0], ["In", "4e", 0.239, 0.0529, 0.75], ["Cr", "2d", 0.5, 0, 0.5], ["Br", "4e", 0.186, 0.1966, 0.4729], ["Br", "4e", 0.2831, 0.7128, 0.4783], ["Br", "4e", 0.316, -0.0028, 0.2615]], "relaxed_in": "r²SCAN+U+rVV10 (U = 1 eV on Cr)", "starting_structure": "a calculated one from the Alexandria database"}, "values": {"magnetic_order": "ferromagnetic", "kind_of_order_is_decided_in_this_method": false, "net_moment_μB_per_formula_unit": 3.0, "magnetisation_T": 0.13, "site_moments_μB": {"Cr": 2.89}, "list_of_orders": [{"order": "parallel spins", "energy_meV_per_magnetic_atom": 0}, {"order": "spins opposed in none of the Cr–Cr pairs at 7.16 Å, none at 7.25 Å and all at 7.28 Å", "energy_meV_per_magnetic_atom": 0.0}, {"order": "spins opposed in none of the Cr–Cr pairs at 7.16 Å, none at 7.25 Å and half at 7.28 Å", "energy_meV_per_magnetic_atom": 0.1}, {"order": "spins opposed in all of the Cr–Cr pairs at 7.16 Å, none at 7.25 Å and none at 7.28 Å", "energy_meV_per_magnetic_atom": 0.1}]}, "ground_state": {"method": "r²SCAN+U+rVV10", "program": "dft", "energy_above_hull_meV_per_atom": 56}, "notes_on_the_results": {"notes": ["By their coarse meshes of k-points, the list's energies can be several meV off.", "The magnetic order is undecided, since the lowest states are too close to rank with confidence. One of them has opposed spins and no net moment, and the values are for another. The spins lie 7.2 Å or more apart and hardly couple, so they would be paramagnetic at all but the lowest temperatures.", "This is the lowest state found from nine collinear starts. The list's distances and energies, per Cr, are from rougher runs with fewer k-points, on the structure relaxed from parallel spins. With the full k-points, and relaxed only where that promised a gain, the best other state lies within 0.1 meV per Cr of it. The gap depends on the order: in r²SCAN+U+rVV10 and on the same k-points, another state, with opposed spins and no net moment, has a gap that is 0.21 eV wider. The list leaves out further states, from +0.5 up."]}}